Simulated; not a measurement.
{"formula": "NiTe2", "space_group": "Pa-3", "property": "Bader charges", "method": {"name": "r²SCAN, with Bader's analysis of the density", "program": "our DFT code", "known_error": "In our tests on over 100 crystals, our DFT code's and VASP's mean charges of an element differed by 0.01 e in the median, and by about 0.3 e at most, in perchlorates, where our DFT code's match a calculation with all the electrons."}, "notes": ["A Bader charge is not an oxidation state: in a salt it's usually smaller, and in an alloy it also counts how the atoms share the space.", "Our own script averages the atoms' charges, and gives any maximum of the density on a bond between two like atoms of a non-metal or metalloid to those atoms.", "Electrons between the atoms, as in an electride, count as an atom's unless the density has a maximum there.", "The values leave out spin–orbit coupling.", "The remaining notes are on the crystal's structure and ground state.", "A real form can lie above another if it is made at high pressure or temperature. DFT can also misrank two forms, as r²SCAN puts rutile above anatase, and hcp Co above bcc."], "caution": "The crystal's structure or ground state is in some doubt; see the notes after the results.", "values": {"mean_charges_e": {"Ni": 0.25, "Te": -0.13}, "mean_basin_volumes_Å3": {"Ni": 13.1, "Te": 27.3}}, "structure": {"cell": {"a": 6.47}, "sites": [["Ni", "4a", 0, 0, 0], ["Te", "8c", 0.3726, 0.3726, 0.3726]], "relaxed_in": "r²SCAN", "starting_structure": "a calculated one from the Materials Project"}, "ground_state": {"method": "r²SCAN", "program": "our DFT code", "energy_above_hull_meV_per_atom": 63, "magnetic_order": "antiferromagnetic"}, "notes_on_the_results": {"notes": ["The remaining notes are on the crystal's structure and ground state.", "The crystal lies 63 meV per atom above another structure of this formula, a measured one (COD 1539163) in space group P-3m1.", "Only some starts reach its moments, and DFT often gives such a metal moments that the real one lacks, so this one's may not be real.", "In its magnetic order, a distortion strains the crystal by up to 0.5%, which is averaged out in the structure that is given."]}, "run_times": {"this_property": ["Our DFT code, r²SCAN single point with Bader charges (12 atoms, 320 k-points, spin-polarised): 69 s on 16 vCPUs (AMD EPYC)."]}}